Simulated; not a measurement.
{"formula": "Zr3V3N", "space_group": "Fd-3m", "property": "relaxed structure and formation energy", "method": {"name": "r²SCAN", "program": "dft", "known_error": "On magnetic metals in our tests, it missed measured formation enthalpies by 0.08 eV per atom and volumes by 2% on average. Its competing phases and elements may have used any of our builds. Put on one zero, their energies agreed within 0.13 meV per atom in nine of ten, but about one magnetic run in fifty ended in another state."}, "notes": ["A learned potential took the relaxation's first steps, and DFT finished it. No distortion of lower symmetry was looked for, except any that an order of spins or orbitals brings, so the crystal may be unstable against one.", "The hull is built from a list of measured and predicted phases of these elements, in the same method. Most of those were relaxed by a learned potential and then loosely by DFT, which in a few left the potential's cell as it was.", "In our tests the cohesive energies of 22 transition metals missed by 0.4 eV per atom on average, and a compound carries its elements' errors in proportion.", "The states at the Fermi level are averaged over about 0.1 eV.", "A label such as V1 counts that element's sites, in the structure's order.", "The formation energy is relative to ω-Zr (lower in r²SCAN than its usual form), bcc V and N₂ molecules.", "Our list of phases has no other structure of this formula, so none was compared.", "r²SCAN can give a metal moments that are too large, or that the real one lacks, and can choose the wrong order.", "r²SCAN's large moments on V made several metals' volumes over 5% too large in our tests."], "caution": "Some of these results are doubtful; see the notes after them.", "structure": {"origin_choice": 2, "cell": {"a": 12.18}, "sites": [["Zr", "48f", 0.4385, 0.125, 0.125], ["V", "16c", 0, 0, 0], ["V", "32e", 0.2019, 0.2019, 0.2019], ["N", "16d", 0.5, 0.5, 0.5]], "relaxed_in": "r²SCAN", "before_relaxation": {"source": "a calculated one from the Alexandria database", "space_group": "Fd-3m", "origin_choice": 2, "cell": {"a": 12.165}, "sites": [["Zr", "48f", 0.4365, 0.125, 0.125], ["V", "16c", 0, 0, 0], ["V", "32e", 0.2021, 0.2021, 0.2021], ["N", "16d", 0.5, 0.5, 0.5]]}}, "values": {"formation_energy_eV_per_atom": -0.576, "energy_above_hull_meV_per_atom": 16, "cohesive_energy_eV_per_atom": 5.7, "band_gap_eV": 0.0, "states_at_fermi_level_per_eV_per_atom": 0.81, "unenhanced_sommerfeld_coefficient_mJ_per_K2_per_mol_of_atoms": 1.9, "density_g_per_cm3": 6.48, "volume_Å3_per_atom": 16.14, "magnetic_order": "ferrimagnetic", "kind_of_order_is_decided_in_this_method": false, "net_moment_μB_per_formula_unit": 0.08, "dimensions_of_bonding": 3, "is_polar": false, "nearest_neighbours_Å": {"Zr–N": 2.28, "V–V": 2.6}, "neighbours": {"Zr": "2 N at 2.28 Å (142° apart), 6 V (2 at 2.99, 2 at 3.15 and 2 at 3.17 Å) and 8 Zr (4 at 3.21 and 4 at 3.24 Å)", "V1": "6 V at 2.60 Å and 6 Zr at 3.15 Å [icosahedron]", "V2": "6 V (3 at 2.60 and 3 at 2.65 Å) and 6 Zr (3 at 2.99 and 3 at 3.17 Å) [icosahedron]", "N": "6 Zr at 2.28 Å [NZr₆ octahedron]"}, "lowest_mixture_of_other_formulas": [{"formula": "V", "share_of_atoms": 0.429}, {"formula": "Zr4N", "space_group": "Cmce", "share_of_atoms": 0.357, "formation_energy_eV_per_atom": -0.83, "structure_is_from": "Alexandria"}, {"formula": "Zr2N", "space_group": "P4_2/mnm", "share_of_atoms": 0.214, "formation_energy_eV_per_atom": -1.38, "structure_is_from": "the Materials Project"}], "energy_above_that_mixture_meV_per_atom": 16}, "notes_on_the_results": {"notes": ["Another order lies about as low in the rougher runs, and the net moment is small, so the kind of order isn't decided.", "In its magnetic order, a distortion strains the crystal by up to 0.6% and shifts atoms by up to 0.01 Å, which is averaged out in the structure that is given."]}, "run_times": {"relaxation_and_ground_state": ["The learned potential PET-OMat, first guess at the structure, which DFT may not use (28 atoms): 6 s on 4 vCPUs (AMD EPYC).", "r²SCAN single point (28 atoms, 3×3×3 k-mesh, spin-polarised): 12 min on 4 vCPUs (Intel Xeon).", "r²SCAN relaxation, 6 runs (28 atoms, spin-polarised): from 22 s (5×5×5 k-mesh, 6 steps) to 2.3 min (6×6×6 k-mesh, 5 steps) on 16 vCPUs, summing to 7.9 min.", "r²SCAN single point, 4 runs (28 atoms, 4×4×4 k-mesh, light settings): from 20 s to 5.9 min (spin-polarised) on 4 vCPUs (Intel Xeon), summing to 7.9 min.", "r²SCAN single point, 27 runs (spin-polarised): from 12 s to 3.1 min (both of those: 28 atoms, 4×4×4 k-mesh, light settings) on 16 vCPUs, summing to 27 min.", "r²SCAN single point with band energies (28 atoms, 6×6×6 k-mesh, bands at 65 k-points, spin-polarised): 47 s on 16 vCPUs (AMD EPYC).", "Together these used 11 vCPU-hours."]}}